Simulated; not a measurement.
{"formula": "WFeSi", "space_group": "Pnma", "property": "magnetocrystalline anisotropy and orbital moments", "method": {"name": "r²SCAN with spin–orbit coupling, in the projected form, by second variation, summed by tetrahedra, without the spins' canting", "program": "dft", "known_error": "On 20 ferromagnetic metals in our tests, given their measured structures and orders, it had the measured easy direction for 16 and the anisotropy constant within a factor of two for 10, but another order can reverse its sign. r²SCAN has no unique form for spins that can tilt. On 60 random magnets with small cells, in the DFT code but with smearing, older PAW data and coarser k-meshes, the spin–orbit part in its multicollinear form, which we trust less, differed from the projected form's by a median of 21%, and had the other sign for 6."}, "notes": ["With so heavy an element, second variation can be a third off a self-consistent result.", "The anisotropy is for 0 K, and includes the dipolar energy. We haven't tested the orbital moments against measurements.", "The remaining notes are on the crystal's structure and ground state.", "r²SCAN puts the magnetic metals Cr, Fe and Co too low in energy beside many of their compounds, so one that has been made can seem unstable, most of all where that element is among its competing phases.", "r²SCAN can give a metal moments that are too large, or that the real one lacks, and can choose the wrong order."], "values": {"anisotropy_constant_MJ_per_m3": 5.86, "anisotropy_energy_meV_per_magnetic_atom": 1.4, "easy_axis": "b", "hard_axis": "c", "direction_is_clear_of_the_k_point_error": true, "orbital_moments_μB": {"spins along b": {"W": -0.004, "Fe": 0.126}, "spins along a": {"W": -0.013, "Fe": 0.086}}}, "structure": {"cell": {"a": 6.239, "b": 3.398, "c": 7.278}, "sites": [["W", "4c", 0.0315, 0.25, 0.1635], ["Fe", "4c", 0.1389, 0.25, 0.5625], ["Si", "4c", 0.2679, 0.25, 0.8658]], "relaxed_in": "r²SCAN", "starting_structure": "a calculated one from the Open Quantum Materials Database"}, "ground_state": {"method": "r²SCAN", "program": "dft", "energy_above_hull_meV_per_atom": 94, "magnetic_order": "antiferromagnetic"}, "notes_on_the_results": {"notes": ["In the calculated order, spins are parallel out to 3.40 Å, and opposed in all of the Fe–Fe pairs at 4.15 Å and in all at 4.25 Å. The real crystal's pattern can be another.", "Spin–orbit coupling is added to the collinear state by second variation. In r²SCAN the spin moments within atomic spheres are W ±0.03, Fe ±2.08 μB.", "The easiest direction is b. Spins along a cost 1.41 meV per magnetic atom more, and along c, the hardest, 1.96. The barrier between the first two is K = 5.86 MJ/m³, to within about 0.31 from the k-points and how they are summed.", "In meV per magnetic atom, the energy along a less that along b is made of +1.24 from spin–orbit coupling in second variation with smearing, +0.15 from removing the smearing and +0.02 from the dipolar fields between the atoms (without a sample's shape). Half the change in each element's spin–orbit energy is W +0.57, Fe +0.54, Si +0.00. That splits what two elements cause together equally between them, and would add up to the first part if second order were exact.", "Orbital moments are means over a site's atoms, projected on orthogonalised (Löwdin) atomic orbitals, in second variation, and positive where parallel to the atom's spin.", "The dipolar part is summed over the spin density of the run without spin–orbit coupling. It leaves out each atom's field on itself, taking an atom to be all the points that lie nearest to it.", "In its projected form, r²SCAN sees the spin density only along the direction that is being tested, so a tilt of the spins away from that direction has no exchange field. Symmetry lets the spins cant when they lie along some of these directions. The projected form leaves out the energy of that canting, which can exceed the whole anisotropy, and reverse its sign.", "The finest k-mesh has 2,048 points. The directions' energies are summed on it by tetrahedra, which have no smearing but converge more slowly with the k-mesh. The density, the spin and orbital moments and the elements' shares have a Gaussian smearing of 0.1 eV. The PAW data and the cutoff, of 561 eV, are the defaults of the DFT code.", "The remaining notes are on the crystal's structure and ground state.", "The crystal lies 94 meV per atom above another structure of this formula, one from our own calculations in space group Cmcm."]}, "run_times": {"this_property": ["r²SCAN single point (12 atoms, 256 k-points, spin-polarised): 30 s on 8 vCPUs (Intel Xeon).", "NumPy and SciPy, dipolar sum over the spin density: 6 s on 8 vCPUs (Intel Xeon).", "r²SCAN single point with force-theorem magnetic anisotropy, continued from the converged state (12 atoms, 256 k-points, 2,048-point k-mesh for the non-self-consistent bands, spin-polarised): 4.3 min on 8 vCPUs (Intel Xeon).", "Together these used 39 vCPU-minutes."]}}